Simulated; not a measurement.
{"formula": "CuCd2GaS4", "space_group": "Cm", "property": "electric field gradients and quadrupole couplings", "method": {"name": "r²SCAN", "program": "dft", "known_error": "In our tests on 74 crystals, 83 quadrupole couplings of various elements lay typically 10% from the measured ones, and within 25% four times in five, though small ones can be far off."}, "notes": ["The gradients are for atoms at rest. Vzz is the tensor's principal value of largest size. A coupling is the size of eQVzz/h, for the isotope's tabulated quadrupole moment Q (Stone, IAEA, INDC(NDS)-0833, 2021). A site's number counts its element's sites in the structure's order.", "The remaining notes are on the crystal's structure and ground state.", "r²SCAN puts Cu's and Ag's filled d levels too high, so such a compound's gap is typically 0.6 to 1.1 eV too narrow, and can close."], "caution": "Some of these results are doubtful; see the notes after them.", "values": {"sites": {"Cu": {"Vzz_1e21_V_per_m2": 3.33, "asymmetry": 0.64, "Vzz_axis": "towards a neighbouring S", "isotope": "63Cu", "quadrupole_coupling_size_MHz": 17.7, "highest_NQR_line_MHz": 9.45}, "Cd1": {"Vzz_1e21_V_per_m2": -5.49, "asymmetry": 0.93}, "Cd2": {"Vzz_1e21_V_per_m2": -5.75, "asymmetry": 0.98}, "Ga": {"Vzz_1e21_V_per_m2": -4.74, "asymmetry": 0.39, "isotope": "69Ga", "quadrupole_coupling_size_MHz": 19.6, "highest_NQR_line_MHz": 10.1}, "S1": {"Vzz_1e21_V_per_m2": -7.23, "asymmetry": 0.88, "isotope": "33S", "quadrupole_coupling_size_MHz": 12.1, "highest_NQR_line_MHz": 6.8}, "S2": {"Vzz_1e21_V_per_m2": 8.19, "asymmetry": 0.01, "isotope": "33S", "quadrupole_coupling_size_MHz": 13.7, "highest_NQR_line_MHz": 6.87}, "S3": {"Vzz_1e21_V_per_m2": 8.21, "asymmetry": 0.49, "isotope": "33S", "quadrupole_coupling_size_MHz": 13.8, "highest_NQR_line_MHz": 7.17}, "S4": {"Vzz_1e21_V_per_m2": 1.46, "asymmetry": 0.08, "isotope": "33S", "quadrupole_coupling_size_MHz": 2.45, "highest_NQR_line_MHz": 1.23}}}, "structure": {"cell": {"a": 14.671, "b": 3.923, "c": 6.804, "beta": 116.66}, "sites": [["Cu", "2a", 0, 0, 0], ["Cd", "2a", 0.2404, 0, 0.8885], ["Cd", "2a", 0.744, 0, 0.4193], ["Ga", "2a", 0.4957, 0, 0.4688], ["S", "2a", 0.045, 0, 0.6993], ["S", "2a", 0.3212, 0, 0.3088], ["S", "2a", 0.5526, 0, 0.2066], ["S", "2a", 0.8247, 0, 0.8229]], "relaxed_in": "r²SCAN", "starting_structure": "a calculated one from the Alexandria database"}, "ground_state": {"method": "r²SCAN", "program": "dft", "energy_above_hull_meV_per_atom": 74, "magnetic_order": "none"}, "notes_on_the_results": {"notes": ["By Löwdin's projections, Cu's d orbitals hold 9.82 electrons, and dxy + dx²−y² − (dxz + dyz)/2 − dz² is +0.02, with z along the axis of Vzz. These counts move charge from anions to cations, so they compare only between sites with like neighbours, and to about 0.03 electron. A positive imbalance makes Vzz more positive, but uneven p orbitals, which aren't counted, often outweigh it.", "Where the asymmetry is near 1, Vzz's sign and axis say little."]}, "run_times": {"this_property": ["r²SCAN single point with electric field gradients (8 atoms, 240 k-points): 46 s on 4 vCPUs (Intel Xeon).", "r²SCAN single point (8 atoms, 240 k-points): 27 s on 4 vCPUs (AMD EPYC).", "Together these used 4.9 vCPU-minutes."]}}